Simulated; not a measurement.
{"formula": "EuCrAmZrO6", "space_group": "F-43m", "property": "magnetic ground state among collinear orders", "method": {"name": "r²SCAN+U (U = 1 eV on Cr)", "program": "dft", "known_error": "On oxides and halides with a U in our tests, it told rightly whether a magnet has a net moment or is an antiferromagnet in 158 of 184, missed measured ordered moments by 0.3 μB on average, and gave an order to 10 of 11 that really have none."}, "notes": ["The moments are spins alone, and a site's is that within a sphere whose radius is about 0.4 of its atom's shortest bond.", "The values with spin–orbit coupling rest on a further run, with no atom moved and the spins started along c. All the others leave it out.", "The polarisation is averaged over about 0.1 eV.", "Eu's filled 4f levels lie too high, and can add states of one spin at the Fermi level, so the polarisation may be far too large.", "One compound that might be among its lowest competing phases, EuCr₄Am₃O₁₂ (structure by analogy, space group Pm, with 20 atoms in its primitive cell), went uncalculated, so the energy above the hull may be too low.", "Nearly all the compounds of Am from which the hull is built are copies of like elements' compounds, so a missing competing phase is likelier than usual.", "r²SCAN puts Eu's filled 4f levels too high, which narrows the gap of a compound of divalent Eu or closes it, and its volume can be 5% too small.", "A partly filled 5f shell has several states in r²SCAN, and a calculation can end in one that is up to 0.1 eV per atom above the lowest, with another gap and another ranking of the magnetic orders. In our tests against measurement, r²SCAN bound trivalent americium too weakly, by about 0.8 eV for each Am atom, and tetravalent by 0.4. So it can make americium divalent where it really isn't.", "The moments on americium are the spins alone, without the orbital moment. In trivalent americium, the usual kind, the orbital moment cancels the spin, so americium may really have no moment."], "caution": "Some of these results are doubtful; see the notes after them.", "structure": {"cell": {"a": 7.974}, "sites": [["Eu", "4a", 0, 0, 0], ["Cr", "4c", 0.25, 0.25, 0.25], ["Am", "4b", 0.5, 0.5, 0.5], ["Zr", "4d", 0.75, 0.75, 0.75], ["O", "24g", 0.0066, 0.25, 0.25]], "relaxed_in": "r²SCAN+U (U = 1 eV on Cr)", "starting_structure": "a guess, made by putting other elements into another crystal's structure, with its cell estimated from like compounds, by learned potentials and a fit to DFT's volumes"}, "values": {"magnetic_order": "ferromagnetic", "kind_of_order_is_decided_in_this_method": false, "net_moment_μB_per_formula_unit": 16.0, "magnetisation_T": 1.47, "site_moments_μB": {"Eu": 6.61, "Cr": 2.32, "Am": 6.14}, "spin_polarisation_at_fermi_level_percent": 100, "whole_band_gap_of_the_insulating_spin_eV": 4.17, "with_spin_orbit": {"sizes_of_spin_moments_μB": {"Eu": 6.59, "Cr": 2.33, "Am": 5.95}, "net_spin_moment_μB_per_formula_unit": 15.82}, "without_it_on_the_same_k_points": {"sizes_of_spin_moments_μB": {"Eu": 6.61, "Cr": 2.32, "Am": 6.14}, "net_spin_moment_μB_per_formula_unit": 16.0}, "list_of_orders": [{"order": "parallel spins", "energy_meV_per_magnetic_atom": 0}, {"order": "Cr opposed to Eu and Am (spins opposed in all of the Am–Cr pairs at 3.45 Å, none of the Am–Am pairs at 5.64 Å and all of the Cr–Eu pairs at 3.45 Å)", "energy_meV_per_magnetic_atom": 0.8}, {"order": "Am opposed to Eu and Cr (spins opposed in all of the Am–Cr pairs at 3.45 Å, none of the Am–Am pairs at 5.64 Å and none of the Cr–Eu pairs at 3.45 Å)", "energy_meV_per_magnetic_atom": 2.1}, {"order": "Cr and Am opposed to Eu (spins opposed in none of the Am–Cr pairs at 3.45 Å, none of the Am–Am pairs at 5.64 Å and all of the Cr–Eu pairs at 3.45 Å)", "energy_meV_per_magnetic_atom": 3.9}]}, "ground_state": {"method": "r²SCAN+U", "program": "dft", "energy_above_hull_meV_per_atom": 93}, "notes_on_the_results": {"notes": ["By their coarse meshes of k-points, the list's energies can be several meV off.", "The magnetic order is undecided, since the lowest states are too close to rank with confidence. One of them has a net moment of 10.0 μB per formula unit, and the values are for another. The pairs of Cr and Am spins that O bridges at over 140° are Am–O–Am at 5.64 Å (178°).", "This is the lowest state found from 24 collinear starts. The list's distances and energies, per Eu or Cr or Am atom, are from rougher runs with fewer k-points, on one structure close to the final one. With the two compared states relaxed and with the full k-points, the best other state lies 1.0 meV per Eu or Cr or Am atom higher. The list leaves out further states, from +4.8 up.", "A distortion to a lower symmetry strains the crystal by up to 0.2%, which is averaged out in the structure that is given.", "The electrons with a U may settle in several states, and this is the lowest that a search found in this cell.", "It is a half-metal, with its gap in the minority spin. r²SCAN puts the filled 5f levels of americium too high and the empty ones too low, which can close a gap, and then makes its magnetic order and spin polarisation unreliable.", "The crystal comes out as a metal with its U, which suits insulators: a U favours moments, and an order of charges or orbitals that would open a gap can be missed.", "Spin–orbit coupling takes the ground state's density of states at the Fermi level from 0.80 to 0.99 per eV per atom. So large a change may come from a sharp peak, and is then unreliable."]}}